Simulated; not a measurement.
{"formula": "CsRbNa2Br4", "space_group": "P2/m", "property": "electric field gradients and quadrupole couplings", "method": {"name": "r²SCAN+rVV10", "program": "dft", "known_error": "In our tests on 74 crystals, 83 quadrupole couplings of various elements lay typically 10% from the measured ones, and within 25% four times in five, though small ones can be far off."}, "notes": ["The gradients are for atoms at rest. Vzz is the tensor's principal value of largest size. A coupling is the size of eQVzz/h, for the isotope's tabulated quadrupole moment Q (Stone, IAEA, INDC(NDS)-0833, 2021). A site's number counts its element's sites in the structure's order.", "The remaining notes are on the crystal's structure and ground state.", "The gap of a halide in r²SCAN+rVV10 is typically 25 to 35% too narrow, by our tests."], "caution": "Some of these results are doubtful; see the notes after them.", "structure": {"cell": {"a": 7.78, "b": 4.477, "c": 8.156, "beta": 108.45}, "sites": [["Cs", "1a", 0, 0, 0], ["Rb", "1e", 0.5, 0.5, 0], ["Na", "1f", 0, 0.5, 0.5], ["Na", "1g", 0.5, 0, 0.5], ["Br", "2m", 0.243, 0, 0.7076], ["Br", "2n", 0.2731, 0.5, 0.2986]], "relaxed_in": "r²SCAN+rVV10", "starting_structure": "a calculated one from the Alexandria database"}, "values": {"sites": {"Cs": {"Vzz_1e21_V_per_m2": -8.4, "asymmetry": 0.23, "isotope": "133Cs", "quadrupole_coupling_size_MHz": 0.696, "highest_NQR_line_MHz": 0.148}, "Rb": {"Vzz_1e21_V_per_m2": -4.14, "asymmetry": 0.2, "isotope": "87Rb", "quadrupole_coupling_size_MHz": 13.4, "highest_NQR_line_MHz": 6.72}, "Na1": {"Vzz_1e21_V_per_m2": 0.28, "asymmetry": 0.39, "isotope": "23Na", "quadrupole_coupling_size_MHz": 0.71, "highest_NQR_line_MHz": 0.364}, "Na2": {"Vzz_1e21_V_per_m2": 0.27, "asymmetry": 0.39, "isotope": "23Na", "quadrupole_coupling_size_MHz": 0.674, "highest_NQR_line_MHz": 0.345}, "Br1": {"Vzz_1e21_V_per_m2": -1.73, "asymmetry": 0.34, "Vzz_axis": "towards a neighbouring Na", "isotope": "79Br", "quadrupole_coupling_size_MHz": 12.9, "highest_NQR_line_MHz": 6.6}, "Br2": {"Vzz_1e21_V_per_m2": 1.76, "asymmetry": 0.89, "Vzz_axis": "towards a neighbouring Na", "isotope": "79Br", "quadrupole_coupling_size_MHz": 13.1, "highest_NQR_line_MHz": 7.4}}}, "ground_state": {"method": "r²SCAN+rVV10", "program": "dft", "energy_above_hull_meV_per_atom": 52, "magnetic_order": "none"}, "notes_on_the_results": {"notes": ["By Löwdin's projections, Br1's p orbital along the axis of Vzz holds 1.88 electrons, and the two across it 1.91 each on average; Br2's p orbital along the axis of Vzz holds 1.90 electrons, and the two across it 1.87 each on average. These counts move charge from anions to cations, so they compare only between sites with like neighbours, and to about 0.03 electron. In our tests an imbalance of under 0.2 electron followed the gradient poorly.", "Where the asymmetry is near 1, Vzz's sign and axis say little."]}, "run_times": {"this_property": ["r²SCAN+rVV10 single point with electric field gradients (8 atoms, 144 k-points): 19 s on 4 vCPUs (Intel Xeon).", "r²SCAN+rVV10 single point (8 atoms, 144 k-points): 28 s on 4 vCPUs (Intel Xeon).", "Together these used 3.1 vCPU-minutes."]}}